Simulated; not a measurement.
{"formula": "Ta2CP", "space_group": "P6_3/mmc", "property": "relaxed structure and formation energy", "method": {"name": "r²SCAN", "program": "dft", "known_error": "On compounds other than oxides and halides in our tests, it missed measured formation enthalpies by 0.06 eV per atom and volumes by 1.6% on average. Its competing phases and elements may have used any of our builds. Put on one zero, their energies agreed within 0.13 meV per atom in nine of ten, but about one magnetic run in fifty ended in another state."}, "notes": ["A learned potential took the relaxation's first steps, and DFT finished it. No distortion of lower symmetry was looked for, except any that an order of spins or orbitals brings, so the crystal may be unstable against one.", "The values with spin–orbit coupling rest on a further run, with no atom moved. All the others leave it out.", "The hull is built from a list of measured and predicted phases of these elements, in the same method. Most of those were relaxed by a learned potential and then loosely by DFT, which in a few left the potential's cell as it was.", "In our tests the cohesive energies of 22 transition metals missed by 0.4 eV per atom on average, and a compound carries its elements' errors in proportion.", "The states at the Fermi level are averaged over about 0.1 eV.", "The formation energy is relative to bcc Ta, graphite and black P (measured enthalpies usually start from red P or else from white P, which lies higher).", "Our list of phases has no other structure of this formula, so none was compared."], "values": {"formation_energy_eV_per_atom": -0.835, "energy_above_hull_meV_per_atom": 23, "cohesive_energy_eV_per_atom": 7.56, "band_gap_eV": 0.0, "states_at_fermi_level_per_eV_per_atom": 0.29, "unenhanced_sommerfeld_coefficient_mJ_per_K2_per_mol_of_atoms": 0.69, "density_g_per_cm3": 12.48, "volume_Å3_per_atom": 13.47, "magnetic_order": "none", "formation_energy_with_spin_orbit_eV_per_atom": -0.828, "band_gap_with_spin_orbit_eV": 0.0, "states_at_fermi_level_with_spin_orbit_per_eV_per_atom": 0.3, "dimensions_of_bonding": 3, "is_polar": false, "nearest_neighbours_Å": {"Ta–C": 2.22, "Ta–P": 2.57}, "neighbours": {"Ta": "3 C at 2.22 Å, 3 P at 2.57 Å and 10 Ta (3 at 2.97, 6 at 3.29 and 1 at 3.45 Å) [TaC₃P₃ octahedron, angles 80 to 96°]", "C": "6 Ta at 2.22 Å", "P": "6 Ta at 2.57 Å"}, "lowest_mixture_of_other_formulas": [{"formula": "TaC", "space_group": "Fm-3m", "share_of_atoms": 0.5, "formation_energy_eV_per_atom": -0.688, "structure_is_from": "the Materials Project"}, {"formula": "TaP", "space_group": "I4_1md", "share_of_atoms": 0.5, "formation_energy_eV_per_atom": -1.028, "structure_is_from": "the Materials Project"}], "energy_above_that_mixture_meV_per_atom": 23}, "structure": {"cell": {"a": 3.294, "c": 11.471}, "sites": [["Ta", "4f", "1/3", "2/3", 0.5994], ["C", "2a", 0, 0, 0], ["P", "2c", "1/3", "2/3", 0.25]], "relaxed_in": "r²SCAN", "before_relaxation": {"source": "a calculated one from the Alexandria database", "space_group": "P6_3/mmc", "cell": {"a": 3.301, "c": 11.559}, "sites": [["Ta", "4f", "1/3", "2/3", 0.5995], ["C", "2a", 0, 0, 0], ["P", "2c", "1/3", "2/3", 0.25]]}}, "notes_on_the_results": {"notes": ["Through its 3 C and 3 P, Ta shares a face with 1 Ta, edges with 9 Ta, and corners with 9 Ta (Ta–C/P–Ta 137 to 180°).", "The relaxed crystal is itself among the listed phases, one built by analogy with a form of Nb₂CP.", "No lower state came from starting with parallel spins."]}, "run_times": {"relaxation_and_ground_state": ["The learned potential PET-MAD, first guess at the structure, which DFT may not use (8 atoms): 16 s on 4 vCPUs (AMD EPYC).", "r²SCAN single point, 5 runs (8 atoms): from 6 s (98 k-points, spin-polarised) to 21 s (1,125 k-points) on 4 vCPUs, summing to 53 s.", "r²SCAN relaxation (8 atoms, 484 k-points, 8 steps): 14 s on 4 vCPUs (AMD EPYC).", "r²SCAN relaxation (8 atoms, 1,125 k-points, 5 steps): 9 s on 16 vCPUs (AMD EPYC).", "r²SCAN single point with band energies (8 atoms, 576 k-points, bands at 184 k-points): 15 s on 4 vCPUs (AMD EPYC).", "r²SCAN single point with density of states (8 atoms, 243 k-points, 1,944-point k-mesh for the density of states): 10 s on 4 vCPUs (AMD EPYC).", "r²SCAN+SOC single point with density of states (8 atoms, 243 k-points, 1,944-point k-mesh for the density of states): 13 s on 16 vCPUs (AMD EPYC).", "Together these used 13 vCPU-minutes."]}}